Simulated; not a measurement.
{"formula": "CaFeOSe", "space_group": "Pnma", "property": "orbital make-up of the electronic states", "method": {"name": "r²SCAN, with Löwdin's projections of the states", "program": "our DFT code", "known_error": "In our tests on 61 crystals, our DFT code and VASP agreed within 0.05 eV on a centre and 1 point on a share nine times in ten, but another choice of orbitals often changes a share by 10 to 60% of itself, and typically moves a centre by 0.1 eV, or by 0.3 for an early metal's d and 0.7 for a metal's p."}, "notes": ["Our DFT code projects the states on free atoms' orbitals, made orthogonal by Löwdin's method, and our own script averages over energy, so counts and shares are approximate.", "A shell's centre is the mean energy of the middle 80% of its filled states, over all its element's atoms, and its marks are the means around their 10% and 90% points. Its count includes its share of the bonds, so a formally empty shell has one too.", "What a shell has below the lowest energy that is counted, as in the 2s bands of N, O and F, is left out, so its count can be short.", "Energies are from the valence-band top, and states are counted down to −12 eV. A shell may have gaps between its marks, so its centre is a mean and needn't be a level. Weight in a distant band can pull a mark far out, and the centre too.", "The shares of the highest filled and the lowest empty state are means over any states that are degenerate with them. Those within 0.3 eV can differ, since a flatter band nearby can outweigh that state.", "The rest of the states lies in shells that aren't named, such as most elements' outer s, or in no orbital, as between the atoms. Most metals' empty p shells aren't projected on, so their neighbours' counts and shares take in part of that weight.", "The empty d shell of Ca is projected on for the shares, and not for the counts.", "The d shell of Ca is wide enough to take in part of the neighbours' states, so its weight in the filled states can be too high.", "These states are calculated without spin–orbit coupling, which would split Se 4p.", "The remaining notes are on the crystal's structure and ground state.", "r²SCAN can choose the wrong magnetic order, or give one to a crystal that really has none.", "r²SCAN puts the magnetic metals Cr, Fe and Co too low in energy beside many of their compounds, so this crystal's energy above the hull may be too high."], "caution": "The crystal's structure or ground state is in some doubt; see the notes after the results.", "structure": {"cell": {"a": 5.897, "b": 3.91, "c": 13.034}, "sites": [["Ca", "4c", 0.2467, 0.25, 0.0818], ["Fe", "4c", 0.1137, 0.25, 0.7928], ["O", "4c", 0.2995, 0.25, 0.6751], ["Se", "4c", 0.2432, 0.25, 0.4029]], "relaxed_in": "r²SCAN", "starting_structure": "a calculated one from the Materials Project"}, "values": {"filled_shells": {"Fe 3d": {"electrons_per_atom": 6.3, "centre_eV": -2.93, "lower_mark_eV": -5.7, "upper_mark_eV": -0.3}, "O 2p": {"electrons_per_atom": 5.3, "centre_eV": -4.92, "lower_mark_eV": -6.3, "upper_mark_eV": -2.4}, "Se 4p": {"electrons_per_atom": 5.2, "centre_eV": -3.14, "lower_mark_eV": -4.7, "upper_mark_eV": -1.5}}, "shares_within_0.3_eV_of_the_valence_band_top_percent": {"Fe 3d": 88, "Se 4p": 5, "Ca 3d": 2, "O 2p": 1, "the rest": 3}, "shares_within_0.3_eV_of_the_conduction_band_bottom_percent": {"Fe 3d": 69, "Ca 3d": 12, "O 2p": 6, "Se 4p": 3, "the rest": 10}, "shares_of_the_highest_filled_state_percent": {"Fe 3d": 95, "O 2p": 2, "the rest": 2}, "shares_of_the_lowest_empty_state_percent": {"Fe 3d": 53, "Ca 3d": 32, "O 2p": 6, "Se 4p": 2, "the rest": 8}}, "ground_state": {"method": "r²SCAN", "program": "our DFT code", "energy_above_hull_meV_per_atom": 45, "magnetic_order": "antiferromagnetic"}, "notes_on_the_results": {"notes": ["The remaining notes are on the crystal's structure and ground state.", "Without a U, the gap in r²SCAN of a compound with moments on an open d shell can be several times too narrow."]}, "run_times": {"this_property": ["Our DFT code, r²SCAN single point with density of states, 2 runs (16 atoms, 105 k-points, 700-point k-mesh for the density of states, spin-polarised): 2.1 to 2.2 min each on 16 vCPUs (AMD EPYC).", "Of these, the runs added for the analysis of the shells (methods run: r²SCAN) used 35 vCPU-minutes.", "Of these, the runs added for the analysis of the band edges (methods run: r²SCAN) used 34 vCPU-minutes.", "A calculation may also rest on runs that weren't added for it."]}}